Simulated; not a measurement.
{"material": "amorphous Ga₂O₃ on 3C-SiC", "family": "amorphous insulators on silicon, germanium and other cubic channels", "design": {"channel": "3C-SiC", "host": "Ga", "guest": null, "share": 0.2, "nitrogen": 0}, "what": "one periodic stack of partly crystallised Ga₂O₃ and 3C-SiC(001), with two interfaces", "formula": "Ga40C60O80Si70", "method": "A stack is periodic, with two abrupt interfaces on 3C-SiC(001), and has no native oxide, interlayer, hydrogen or fixed charge. Both of the channel's faces end in Si. The insulator has just enough extra anions to take the electrons of the faces' cut bonds. The insulator was melted and quenched between the faces by the learned potential PET-MAD, with every mass set to 25 u, under restraints that keep the channel whole, its back bonds free of anions, the anions apart and the film unpolarised. Then r²SCAN relaxed it for up to about eight steps at one k-point, with the channel's inner planes held, and lined up the two sides by the potentials at their atoms. The insulator's edges are medians over 6 cells of the glass alone, which PET-MAD quenched and r²SCAN relaxed. They are from PBE0 with 1/ε∞ of exact exchange, in one snapshot of PET-MAD's zero-point and 300 K vibrations. The channel's edges are HSE06's at r²SCAN's lattice, with the valence edge raised as spin–orbit coupling raises r²SCAN's. The code is our DFT code, but for the channel's lattice and spin–orbit shift and the glass's ε∞, which are VASP's.", "check_against_measurements": {"summary": "This method failed its check, against internal photoemission from one group on 12 channels and photoemission from seven groups on silicon. Between channels, a change in the insulator's conduction edge over the channel's valence edge was 0.68 eV off (root mean square), where 0.5 was allowed and predicting no change gives 0.70. A change of insulator was 0.69 eV off for electrons, against 0.64, and 0.87 for holes, against 0.92. Without silica, both were about twice as far off as predicting no change. Against internal photoemission, the conduction edges of insulators other than silica lay 0.5 eV too low on silicon, on average, and 0.5 eV too high on germanium. Barriers for holes were 0.7 eV too high on average, and Al₂O₃'s and HfO₂'s on silicon 0.9 to 2.3 eV too high. Nine of the alloy channels weren't compared, SiGe among them. The channel's gap, which the barrier for electrons subtracts, is unchecked, as are the density, the permittivity and the bonds.", "properties": {}}, "caveats": ["The potential feels no long-range field, and it sets where the ions near the interface end up, and so the interface's dipole. Melting eight pairs again in r²SCAN moved their mean barriers by up to 0.7 eV, and the standard errors leave that out.", "A stack has a gap if r²SCAN gives it over 0.3 eV at its one k-point. The others are averaged in, and the mean is unsound if they are the majority.", "By our own rule, a cell is partly crystallised if its cations' strongest Bragg peak is over half a perfect crystal's. Glassy ones have 0.15 to 0.4 of it, and some lie between.", "The hybrid's gaps of these glasses can miss those of real films by about 2 eV either way. Silica's is 9.9 eV against a measured 8.9 (Afanas'ev and Stesmans, 2000)."], "this_stack": {"electron_barrier_ev": -0.328, "hole_barrier_ev": 2.793, "r2scan_gap_at_one_k_point_ev": 1.594}, "mean_of_all_stacks": {"electron_barrier_ev": -0.382, "hole_barrier_ev": 2.847, "percent_with_a_gap": 100.0}, "partly_crystallised": true, "strongest_bragg_peak_of_the_cations": 0.542, "mean_atom_of_the_channel_faces": {"bonds_to_insulator_anions": 2.0, "bonds_to_insulator_cations": 0.0, "bonds_along_the_face": 0.0, "share_with_under_four_bonds": 0.0}, "largest_force_left_ev_angstrom": 0.079, "quench_ps": 14.1, "structure_from_learned_potential": {"lattice_angstrom": [[8.708, 4.354, 0.0], [-4.354, 8.708, 0.0], [0.0, 0.0, 33.493]], "sites_fractional": [["Si", 0.0057, 0.0005, 0.3891], ["Si", 0.3006, 0.0986, 0.3901], ["Si", 0.1747, 0.3876, 0.399], ["Si", 0.5066, 0.5092, 0.3879], ["Si", 0.4328, 0.8197, 0.3936], ["Si", 0.7195, 0.905, 0.3861], ["Si", 0.5923, 0.1974, 0.3877], ["Si", 0.8794, 0.2922, 0.3853], ["Si", 0.79, 0.5989, 0.386], ["Si", 0.0758, 0.6824, 0.3958], ["C", 0.2451, 0.2524, 0.361], ["C", 0.3555, 0.9512, 0.3583], ["C", 0.4499, 0.6606, 0.3586], ["C", 0.5465, 0.3518, 0.3571], ["C", 0.6515, 0.0514, 0.3557], ["C", 0.7534, 0.7518, 0.3545], ["C", 0.8412, 0.4471, 0.3553], ["C", 0.9479, 0.1458, 0.3559], ["C", 0.0555, 0.8433, 0.3604], ["C", 0.144, 0.5426, 0.3622], ["Si", 0.0998, 0.2008, 0.3255], ["Si", 0.2036, 0.8964, 0.3266], ["Si", 0.2964, 0.6012, 0.3279], ["Si", 0.3945, 0.3017, 0.3261], ["Si", 0.5008, 0.0003, 0.3244], ["Si", 0.5995, 0.7027, 0.3243], ["Si", 0.6947, 0.3987, 0.3236], ["Si", 0.7998, 0.0992, 0.3236], ["Si", 0.9054, 0.7995, 0.3247], ["Si", 0.9987, 0.4975, 0.3258], ["C", 0.15, 0.05, 0.2925], ["C", 0.45, 0.15, 0.2925], ["C", 0.35, 0.45, 0.2925], ["C", 0.65, 0.55, 0.2925], ["C", 0.55, 0.85, 0.2925], ["C", 0.85, 0.95, 0.2925], ["C", 0.75, 0.25, 0.2925], ["C", 0.05, 0.35, 0.2925], ["C", 0.95, 0.65, 0.2925], ["C", 0.25, 0.75, 0.2925], ["Si", 0.0, 0.0, 0.26], ["Si", 0.3, 0.1, 0.26], ["Si", 0.2, 0.4, 0.26], ["Si", 0.5, 0.5, 0.26], ["Si", 0.4, 0.8, 0.26], ["Si", 0.7, 0.9, 0.26], ["Si", 0.6, 0.2, 0.26], ["Si", 0.9, 0.3, 0.26], ["Si", 0.8, 0.6, 0.26], ["Si", 0.1, 0.7, 0.26], ["C", 0.25, 0.25, 0.2275], ["C", 0.35, 0.95, 0.2275], ["C", 0.45, 0.65, 0.2275], ["C", 0.55, 0.35, 0.2275], ["C", 0.65, 0.05, 0.2275], ["C", 0.75, 0.75, 0.2275], ["C", 0.85, 0.45, 0.2275], ["C", 0.95, 0.15, 0.2275], ["C", 0.05, 0.85, 0.2275], ["C", 0.15, 0.55, 0.2275], ["Si", 0.1, 0.2, 0.195], ["Si", 0.2, 0.9, 0.195], ["Si", 0.3, 0.6, 0.195], ["Si", 0.4, 0.3, 0.195], ["Si", 0.5, 1.0, 0.195], ["Si", 0.6, 0.7, 0.195], ["Si", 0.7, 0.4, 0.195], ["Si", 0.8, 0.1, 0.195], ["Si", 0.9, 0.8, 0.195], ["Si", 1.0, 0.5, 0.195], ["C", 0.15, 0.05, 0.1625], ["C", 0.45, 0.15, 0.1625], ["C", 0.35, 0.45, 0.1625], ["C", 0.65, 0.55, 0.1625], ["C", 0.55, 0.85, 0.1625], ["C", 0.85, 0.95, 0.1625], ["C", 0.75, 0.25, 0.1625], ["C", 0.05, 0.35, 0.1625], ["C", 0.95, 0.65, 0.1625], ["C", 0.25, 0.75, 0.1625], ["Si", 0.0, 0.0, 0.13], ["Si", 0.3, 0.1, 0.13], ["Si", 0.2, 0.4, 0.13], ["Si", 0.5, 0.5, 0.13], ["Si", 0.4, 0.8, 0.13], ["Si", 0.7, 0.9, 0.13], ["Si", 0.6, 0.2, 0.13], ["Si", 0.9, 0.3, 0.13], ["Si", 0.8, 0.6, 0.13], ["Si", 0.1, 0.7, 0.13], ["C", 0.25, 0.25, 0.0975], ["C", 0.35, 0.95, 0.0975], ["C", 0.45, 0.65, 0.0975], ["C", 0.55, 0.35, 0.0975], ["C", 0.65, 0.05, 0.0975], ["C", 0.75, 0.75, 0.0975], ["C", 0.85, 0.45, 0.0975], ["C", 0.95, 0.15, 0.0975], ["C", 0.05, 0.85, 0.0975], ["C", 0.15, 0.55, 0.0975], ["Si", 0.1005, 0.2022, 0.0646], ["Si", 0.2039, 0.9027, 0.0635], ["Si", 0.3004, 0.6007, 0.066], ["Si", 0.3995, 0.2992, 0.0658], ["Si", 0.496, 0.9977, 0.0635], ["Si", 0.5998, 0.6977, 0.0648], ["Si", 0.7017, 0.397, 0.0656], ["Si", 0.8002, 0.0992, 0.0652], ["Si", 0.8998, 0.801, 0.0652], ["Si", 0.9981, 0.5031, 0.0657], ["C", 0.1552, 0.0558, 0.0296], ["C", 0.4472, 0.1519, 0.0321], ["C", 0.35, 0.4503, 0.0345], ["C", 0.6532, 0.545, 0.0335], ["C", 0.5456, 0.8442, 0.03], ["C", 0.8502, 0.9503, 0.0325], ["C", 0.7503, 0.2475, 0.0326], ["C", 0.0465, 0.3554, 0.0337], ["C", 0.9495, 0.6525, 0.0328], ["C", 0.2525, 0.748, 0.0323], ["Si", 0.9998, 0.0039, 0.0006], ["Si", 0.2966, 0.1382, 0.996], ["Si", 0.1933, 0.42, 0.0032], ["Si", 0.5061, 0.4812, 0.0031], ["Si", 0.4036, 0.7629, 0.9969], ["Si", 0.7008, 0.896, 0.0009], ["Si", 0.6008, 0.1925, 0.0011], ["Si", 0.8998, 0.3015, 0.0013], ["Si", 0.8005, 0.5986, 0.0014], ["Si", 0.0987, 0.708, 0.0012], ["O", 0.3723, 0.1262, 0.5674], ["Ga", 0.2695, 0.0157, 0.5311], ["Ga", 0.3847, 0.5265, 0.699], ["Ga", 0.8893, 0.7044, 0.7634], ["Ga", 0.3771, 0.7439, 0.6114], ["O", 0.5613, 0.7305, 0.5922], ["O", 0.9746, 0.8129, 0.4948], ["O", 0.8829, 0.8553, 0.7986], ["O", 0.859, 0.9526, 0.411], ["O", 0.3953, 0.4616, 0.5743], ["O", 0.0094, 0.3377, 0.4117], ["Ga", 0.2046, 0.9697, 0.6592], ["O", 0.5562, 0.4559, 0.7176], ["O", 0.1527, 0.926, 0.8523], ["Ga", 0.6268, 0.0486, 0.534], ["Ga", 0.5342, 0.1615, 0.7856], ["Ga", 0.6193, 0.6706, 0.6458], ["O", 0.4812, 0.629, 0.4866], ["O", 0.1536, 0.9371, 0.7681], ["Ga", 0.877, 0.4305, 0.5583], ["O", 0.2077, 0.6783, 0.5991], ["O", 0.8523, 0.8352, 0.7229], ["O", 0.0652, 0.8423, 0.6576], ["O", 0.3595, 0.0906, 0.9544], ["O", 0.9965, 0.3334, 0.683], ["Ga", 0.033, 0.9732, 0.814], ["O", 0.3615, 0.0938, 0.7997], ["O", 0.3543, 0.8345, 0.4353], ["O", 0.5481, 0.0933, 0.6647], ["O", 0.8898, 0.2913, 0.603], ["O", 0.9421, 0.1277, 0.4777], ["Ga", 0.3327, 0.4944, 0.4718], ["O", 0.6928, 0.2121, 0.5247], ["Ga", 0.9437, 0.163, 0.7026], ["O", 0.6942, 0.5096, 0.6314], ["O", 0.2416, 0.1769, 0.5036], ["O", 0.0476, 0.8545, 0.9786], ["O", 0.1698, 0.3339, 0.5691], ["O", 0.4809, 0.9662, 0.5117], ["O", 0.8667, 0.5162, 0.7451], ["Ga", 0.0227, 0.6901, 0.6212], ["O", 0.4499, 0.148, 0.412], ["Ga", 0.5705, 0.4356, 0.5923], ["Ga", 0.2294, 0.7627, 0.7622], ["Ga", 0.0316, 0.5223, 0.7139], ["O", 0.9955, 0.5598, 0.5787], ["O", 0.1433, 0.1515, 0.7154], ["O", 0.3804, 0.4737, 0.4169], ["O", 0.9205, 0.6445, 0.4124], ["Ga", 0.3444, 0.297, 0.543], ["O", 0.5539, 0.3395, 0.9786], ["O", 0.4587, 0.1827, 0.7357], ["Ga", 0.541, 0.2756, 0.6922], ["Ga", 0.3832, 0.9521, 0.9213], ["O", 0.8503, 0.4502, 0.9786], ["O", 0.2075, 0.4597, 0.7082], ["O", 0.8716, 0.0587, 0.6587], ["Ga", 0.5168, 0.9372, 0.6956], ["O", 0.1654, 0.1482, 0.6378], ["O", 0.7511, 0.7472, 0.9785], ["O", 0.4524, 0.9542, 0.8741], ["O", 0.1464, 0.5615, 0.9786], ["Ga", 0.6013, 0.4818, 0.5014], ["Ga", 0.7159, 0.8403, 0.5819], ["Ga", 0.1289, 0.724, 0.4889], ["Ga", 0.6832, 0.4763, 0.7578], ["O", 0.2019, 0.561, 0.5108], ["O", 0.6477, 0.5624, 0.409], ["O", 0.6712, 0.6505, 0.7797], ["O", 0.3265, 0.9473, 0.7035], ["O", 0.6793, 0.0618, 0.8047], ["O", 0.957, 0.3558, 0.5139], ["O", 0.6943, 0.4874, 0.5514], ["Ga", 0.0889, 0.2585, 0.4831], ["O", 0.1506, 0.0522, 0.4127], ["O", 0.1612, 0.6691, 0.4368], ["O", 0.7331, 0.2848, 0.6764], ["O", 0.6697, 0.3216, 0.7901], ["O", 0.836, 0.1224, 0.7446], ["O", 0.3424, 0.8236, 0.9566], ["Ga", 0.2033, 0.2896, 0.6792], ["O", 0.9541, 0.5805, 0.6643], ["O", 0.7697, 0.918, 0.534], ["O", 0.1989, 0.3688, 0.4491], ["O", 0.5772, 0.9081, 0.7474], ["Ga", 0.8056, 0.2692, 0.4854], ["O", 0.5881, 0.8577, 0.4122], ["Ga", 0.468, 0.0881, 0.6129], ["O", 0.949, 0.1532, 0.9785], ["Ga", 0.8165, 0.1979, 0.7981], ["O", 0.7408, 0.2375, 0.4107], ["O", 0.3832, 0.3435, 0.6668], ["O", 0.5819, 0.2557, 0.6067], ["Ga", 0.2793, 0.0705, 0.7479], ["O", 0.235, 0.285, 0.9782], ["Ga", 0.5134, 0.7444, 0.771], ["Ga", 0.3261, 0.9426, 0.8346], ["O", 0.0695, 0.0405, 0.5564], ["O", 0.6523, 0.8318, 0.6697], ["O", 0.7307, 0.4255, 0.4678], ["Ga", 0.8517, 0.417, 0.6522], ["O", 0.3782, 0.6759, 0.7359], ["O", 0.9757, 0.1524, 0.819], ["O", 0.8474, 0.7838, 0.617], ["O", 0.6506, 0.0445, 0.9783], ["Ga", 0.7625, 0.9511, 0.7624], ["Ga", 0.1905, 0.5249, 0.5657], ["Ga", 0.4298, 0.8106, 0.485], ["O", 0.2614, 0.8363, 0.5145], ["Ga", 0.9445, 0.9777, 0.5155], ["O", 0.3656, 0.7854, 0.8035], ["Ga", 0.8634, 0.8694, 0.6691], ["Ga", 0.0673, 0.1927, 0.5911], ["O", 0.3514, 0.9276, 0.6233], ["Ga", 0.7308, 0.1605, 0.6313], ["O", 0.643, 0.0159, 0.5936], ["O", 0.4433, 0.3693, 0.5002], ["O", 0.0761, 0.6597, 0.753], ["O", 0.4633, 0.6167, 0.978], ["O", 0.4333, 0.6399, 0.6556]]}, "structure_after_r2scan": {"lattice_angstrom": [[8.708, 4.354, 0.0], [-4.354, 8.708, 0.0], [0.0, 0.0, 33.493]], "sites_fractional": [["Si", 0.006, 0.0003, 0.389], ["Si", 0.3018, 0.0993, 0.389], ["Si", 0.1765, 0.3874, 0.3977], ["Si", 0.51, 0.51, 0.3864], ["Si", 0.4315, 0.8177, 0.3915], ["Si", 0.7199, 0.9039, 0.3863], ["Si", 0.5938, 0.1977, 0.3875], ["Si", 0.8816, 0.2934, 0.3856], ["Si", 0.7922, 0.5986, 0.3858], ["Si", 0.0768, 0.6832, 0.395], ["C", 0.2461, 0.2528, 0.3605], ["C", 0.3558, 0.9512, 0.3579], ["C", 0.4513, 0.6604, 0.3577], ["C", 0.5481, 0.3513, 0.3568], ["C", 0.6521, 0.0507, 0.3562], ["C", 0.7536, 0.7517, 0.3547], ["C", 0.843, 0.447, 0.3554], ["C", 0.9485, 0.1464, 0.3563], ["C", 0.0559, 0.8437, 0.3603], ["C", 0.1452, 0.5428, 0.362], ["Si", 0.0997, 0.2008, 0.3253], ["Si", 0.2032, 0.8967, 0.3262], ["Si", 0.297, 0.6008, 0.3273], ["Si", 0.3957, 0.3017, 0.3258], ["Si", 0.5017, 0.0005, 0.3242], ["Si", 0.6008, 0.7031, 0.3239], ["Si", 0.6963, 0.3988, 0.3235], ["Si", 0.8004, 0.0994, 0.3237], ["Si", 0.9052, 0.7996, 0.3247], ["Si", 0.9994, 0.4977, 0.3256], ["C", 0.15, 0.05, 0.2925], ["C", 0.45, 0.15, 0.2925], ["C", 0.35, 0.45, 0.2925], ["C", 0.65, 0.55, 0.2925], ["C", 0.55, 0.85, 0.2925], ["C", 0.85, 0.95, 0.2925], ["C", 0.75, 0.25, 0.2925], ["C", 0.05, 0.35, 0.2925], ["C", 0.95, 0.65, 0.2925], ["C", 0.25, 0.75, 0.2925], ["Si", 0.0, 0.0, 0.26], ["Si", 0.3, 0.1, 0.26], ["Si", 0.2, 0.4, 0.26], ["Si", 0.5, 0.5, 0.26], ["Si", 0.4, 0.8, 0.26], ["Si", 0.7, 0.9, 0.26], ["Si", 0.6, 0.2, 0.26], ["Si", 0.9, 0.3, 0.26], ["Si", 0.8, 0.6, 0.26], ["Si", 0.1, 0.7, 0.26], ["C", 0.25, 0.25, 0.2275], ["C", 0.35, 0.95, 0.2275], ["C", 0.45, 0.65, 0.2275], ["C", 0.55, 0.35, 0.2275], ["C", 0.65, 0.05, 0.2275], ["C", 0.75, 0.75, 0.2275], ["C", 0.85, 0.45, 0.2275], ["C", 0.95, 0.15, 0.2275], ["C", 0.05, 0.85, 0.2275], ["C", 0.15, 0.55, 0.2275], ["Si", 0.1, 0.2, 0.195], ["Si", 0.2, 0.9, 0.195], ["Si", 0.3, 0.6, 0.195], ["Si", 0.4, 0.3, 0.195], ["Si", 0.5, 1.0, 0.195], ["Si", 0.6, 0.7, 0.195], ["Si", 0.7, 0.4, 0.195], ["Si", 0.8, 0.1, 0.195], ["Si", 0.9, 0.8, 0.195], ["Si", 1.0, 0.5, 0.195], ["C", 0.15, 0.05, 0.1625], ["C", 0.45, 0.15, 0.1625], ["C", 0.35, 0.45, 0.1625], ["C", 0.65, 0.55, 0.1625], ["C", 0.55, 0.85, 0.1625], ["C", 0.85, 0.95, 0.1625], ["C", 0.75, 0.25, 0.1625], ["C", 0.05, 0.35, 0.1625], ["C", 0.95, 0.65, 0.1625], ["C", 0.25, 0.75, 0.1625], ["Si", 0.0, 0.0, 0.13], ["Si", 0.3, 0.1, 0.13], ["Si", 0.2, 0.4, 0.13], ["Si", 0.5, 0.5, 0.13], ["Si", 0.4, 0.8, 0.13], ["Si", 0.7, 0.9, 0.13], ["Si", 0.6, 0.2, 0.13], ["Si", 0.9, 0.3, 0.13], ["Si", 0.8, 0.6, 0.13], ["Si", 0.1, 0.7, 0.13], ["C", 0.25, 0.25, 0.0975], ["C", 0.35, 0.95, 0.0975], ["C", 0.45, 0.65, 0.0975], ["C", 0.55, 0.35, 0.0975], ["C", 0.65, 0.05, 0.0975], ["C", 0.75, 0.75, 0.0975], ["C", 0.85, 0.45, 0.0975], ["C", 0.95, 0.15, 0.0975], ["C", 0.05, 0.85, 0.0975], ["C", 0.15, 0.55, 0.0975], ["Si", 0.1005, 0.2025, 0.0645], ["Si", 0.204, 0.9028, 0.0633], ["Si", 0.3007, 0.601, 0.0657], ["Si", 0.3992, 0.2991, 0.0657], ["Si", 0.4962, 0.9976, 0.0635], ["Si", 0.5998, 0.6975, 0.0647], ["Si", 0.7017, 0.3971, 0.0655], ["Si", 0.8002, 0.0991, 0.0651], ["Si", 0.8998, 0.8011, 0.0651], ["Si", 0.998, 0.5029, 0.0656], ["C", 0.1551, 0.0561, 0.0296], ["C", 0.4466, 0.1511, 0.0319], ["C", 0.3498, 0.4501, 0.0345], ["C", 0.653, 0.5448, 0.0336], ["C", 0.546, 0.844, 0.0303], ["C", 0.8501, 0.9503, 0.0324], ["C", 0.7502, 0.2474, 0.0326], ["C", 0.0462, 0.3555, 0.0337], ["C", 0.9494, 0.6525, 0.0328], ["C", 0.2534, 0.749, 0.0318], ["Si", 0.9999, 0.0043, 0.0007], ["Si", 0.2955, 0.1386, 0.996], ["Si", 0.1931, 0.4201, 0.0034], ["Si", 0.5057, 0.481, 0.0033], ["Si", 0.4062, 0.7634, 0.9969], ["Si", 0.7006, 0.8954, 0.0011], ["Si", 0.6005, 0.1928, 0.0013], ["Si", 0.8996, 0.3017, 0.0014], ["Si", 0.8002, 0.5982, 0.0015], ["Si", 0.0986, 0.7078, 0.0014], ["O", 0.4345, 0.1268, 0.5568], ["Ga", 0.3418, 0.0204, 0.5163], ["Ga", 0.4063, 0.5437, 0.6938], ["Ga", 0.9073, 0.7161, 0.7591], ["Ga", 0.3984, 0.7582, 0.6057], ["O", 0.5828, 0.7491, 0.5874], ["O", 0.0164, 0.8281, 0.5007], ["O", 0.9007, 0.8676, 0.7938], ["O", 0.8593, 0.9517, 0.4111], ["O", 0.4195, 0.4706, 0.5709], ["O", 0.0123, 0.3375, 0.4127], ["Ga", 0.2266, 0.9824, 0.6527], ["O", 0.5733, 0.4692, 0.7143], ["O", 0.169, 0.9331, 0.8467], ["Ga", 0.6447, 0.0624, 0.5298], ["Ga", 0.5527, 0.1737, 0.7818], ["Ga", 0.6413, 0.6907, 0.6407], ["O", 0.5058, 0.6264, 0.4836], ["O", 0.1712, 0.9482, 0.7623], ["Ga", 0.8966, 0.4428, 0.5547], ["O", 0.2303, 0.6859, 0.5962], ["O", 0.8732, 0.846, 0.7183], ["O", 0.0867, 0.8557, 0.6524], ["O", 0.3533, 0.0933, 0.9533], ["O", 0.0144, 0.3495, 0.6806], ["Ga", 0.0513, 0.9847, 0.8087], ["O", 0.3822, 0.1013, 0.7959], ["O", 0.3559, 0.8284, 0.4342], ["O", 0.5687, 0.1067, 0.6611], ["O", 0.9055, 0.3131, 0.602], ["O", 0.9567, 0.1299, 0.4748], ["Ga", 0.3476, 0.4928, 0.4698], ["O", 0.7098, 0.2262, 0.5209], ["Ga", 0.9685, 0.1776, 0.7], ["O", 0.7112, 0.5257, 0.6287], ["O", 0.2488, 0.1755, 0.5061], ["O", 0.0487, 0.8548, 0.9787], ["O", 0.1983, 0.3399, 0.5696], ["O", 0.5201, 0.9803, 0.4957], ["O", 0.8834, 0.5294, 0.7404], ["Ga", 0.044, 0.7017, 0.6169], ["O", 0.4503, 0.1485, 0.4116], ["Ga", 0.5939, 0.4473, 0.5893], ["Ga", 0.2475, 0.7734, 0.7591], ["Ga", 0.0504, 0.5357, 0.71], ["O", 0.0183, 0.5684, 0.5753], ["O", 0.1647, 0.178, 0.715], ["O", 0.3851, 0.4781, 0.416], ["O", 0.9224, 0.6454, 0.412], ["Ga", 0.3673, 0.3026, 0.542], ["O", 0.5531, 0.3393, 0.9788], ["O", 0.4789, 0.1949, 0.7319], ["Ga", 0.5612, 0.2886, 0.6884], ["Ga", 0.397, 0.9578, 0.9216], ["O", 0.8498, 0.45, 0.9787], ["O", 0.2269, 0.4821, 0.7008], ["O", 0.8944, 0.074, 0.6564], ["Ga", 0.5355, 0.9508, 0.6913], ["O", 0.1847, 0.1631, 0.6355], ["O", 0.7505, 0.7468, 0.9787], ["O", 0.4634, 0.9652, 0.8737], ["O", 0.1464, 0.5616, 0.9788], ["Ga", 0.623, 0.4815, 0.4977], ["Ga", 0.7426, 0.8534, 0.5767], ["Ga", 0.1643, 0.7388, 0.4868], ["Ga", 0.7012, 0.4891, 0.754], ["O", 0.2258, 0.5684, 0.5084], ["O", 0.6499, 0.5603, 0.4086], ["O", 0.6896, 0.6636, 0.7755], ["O", 0.3447, 0.9652, 0.6979], ["O", 0.698, 0.0728, 0.8001], ["O", 0.9812, 0.3538, 0.5138], ["O", 0.7151, 0.4984, 0.5482], ["Ga", 0.1037, 0.2558, 0.4802], ["O", 0.1532, 0.0521, 0.4124], ["O", 0.1625, 0.6712, 0.4359], ["O", 0.7514, 0.2998, 0.6733], ["O", 0.6891, 0.3332, 0.7858], ["O", 0.8551, 0.1335, 0.7405], ["O", 0.3571, 0.8254, 0.9552], ["Ga", 0.2248, 0.3054, 0.6759], ["O", 0.9732, 0.5961, 0.6606], ["O", 0.7777, 0.921, 0.5269], ["O", 0.2111, 0.3647, 0.4477], ["O", 0.5963, 0.9186, 0.7428], ["Ga", 0.8284, 0.2764, 0.4824], ["O", 0.5871, 0.8553, 0.4126], ["Ga", 0.4994, 0.0963, 0.6084], ["O", 0.9485, 0.1532, 0.9786], ["Ga", 0.8347, 0.2087, 0.7939], ["O", 0.7416, 0.2398, 0.4113], ["O", 0.4049, 0.3579, 0.6632], ["O", 0.6046, 0.2682, 0.604], ["Ga", 0.2986, 0.0827, 0.7438], ["O", 0.2341, 0.2855, 0.9783], ["Ga", 0.5312, 0.7569, 0.7672], ["Ga", 0.3456, 0.9539, 0.8326], ["O", 0.0272, 0.0578, 0.5631], ["O", 0.6739, 0.8502, 0.6653], ["O", 0.7644, 0.4391, 0.4667], ["Ga", 0.869, 0.4338, 0.6496], ["O", 0.3961, 0.6898, 0.7319], ["O", 0.9952, 0.1634, 0.814], ["O", 0.8668, 0.7926, 0.6132], ["O", 0.6485, 0.0437, 0.9783], ["Ga", 0.781, 0.9624, 0.7575], ["Ga", 0.2124, 0.5321, 0.5628], ["Ga", 0.4709, 0.807, 0.477], ["O", 0.3098, 0.8375, 0.513], ["Ga", 0.9586, 0.9913, 0.516], ["O", 0.3846, 0.7993, 0.7999], ["Ga", 0.8859, 0.8841, 0.6645], ["Ga", 0.0773, 0.2084, 0.5895], ["O", 0.3738, 0.9435, 0.6172], ["Ga", 0.7579, 0.177, 0.6276], ["O", 0.6757, 0.0294, 0.5901], ["O", 0.4617, 0.3688, 0.4972], ["O", 0.0945, 0.6689, 0.7505], ["O", 0.4627, 0.6158, 0.9782], ["O", 0.4553, 0.6608, 0.6514]]}, "definitions": "The barrier for holes is the channel's valence edge less the insulator's, and that for electrons is the insulator's conduction edge less the channel's. By our own rule, the glass's valence edge passes over one filled level for every 20 anions, which in oxides usually puts it 0.2 to 0.7 eV under the highest, and with nitrogen can put it further. Its conduction edge passes over up to as many empty levels that are spread over fewer than ten atoms.", "run_times": ["r²SCAN and HSE06 on the channel's crystal in our DFT code (8 atoms): 9 s on 16 vCPUs (AMD EPYC).", "melt, quench and vibrations of the glass with PET-MAD, 6 runs (125 atoms): 2,142 to 2,286 s each on 4 vCPUs (AMD EPYC).", "r²SCAN relaxation of the glass in our DFT code, 6 runs (125 atoms): 135 to 645 s each on 16 vCPUs (AMD EPYC, Intel Xeon).", "levels of the glass in our DFT code, once with HSE06 and twice with dielectric-dependent PBE0, 6 runs (125 atoms): 434 to 827 s each on 16 vCPUs (AMD EPYC).", "melt and quench of the insulator on the channel with PET-MAD, 10 runs (250 atoms): 698 to 1,848 s each on 16 vCPUs (AMD EPYC, Intel Xeon).", "r²SCAN relaxation of the stack in our DFT code, 10 runs (250 atoms): 93 to 293 s each on 16 vCPUs (AMD EPYC, Intel Xeon)."]}